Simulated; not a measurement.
{"formula": "Co4Pd2Pt", "space_group": "Cmmm", "property": "magnetic ground state among collinear orders", "method": {"name": "r²SCAN", "program": "dft", "known_error": "On metals of V to Ni other than oxides and halides in our tests, it told rightly whether a magnet has a net moment or is an antiferromagnet in 82 of 96, made strong magnets' net moments 14% too large on average, and gave moments to 13 of 22 that have no magnetic order. Its competing phases and elements may have used any of our builds. Put on one zero, their energies agreed within 0.13 meV per atom in nine of ten, but about one magnetic run in fifty ended in another state."}, "notes": ["The moments are spins alone, and a site's is that within a sphere whose radius is about 0.4 of its atom's shortest bond.", "A label such as Co1 counts that element's sites, in the structure's order.", "The values with spin–orbit coupling rest on a further run, with no atom moved and the spins started along c. All the others leave it out.", "Moments that are too large can reverse the polarisation's sign, as they do in iron.", "r²SCAN puts the magnetic metals Cr, Fe and Co too low in energy beside many of their compounds, so one that has been made can seem unstable, most of all where that element is among its competing phases.", "In our tests r²SCAN made most magnetic metals' net moments too large, a few by over half. A weak moment can be several times too large, and even a large one may not be real."], "caution": "Some of these results are doubtful; see the notes after them.", "values": {"magnetic_order": "ferromagnetic", "kind_of_order_is_decided_in_this_method": true, "net_moment_μB_per_formula_unit": 8.68, "magnetisation_T": 1.11, "site_moments_μB": {"Co1": 2.06, "Co2": 2.1, "Pd": 0.27, "Pt": 0.33}, "spin_polarisation_at_fermi_level_percent": -60, "with_spin_orbit": {"sizes_of_spin_moments_μB": {"Co": 2.07, "Pd": 0.26, "Pt": 0.32}, "net_spin_moment_μB_per_formula_unit": 8.61}, "without_it_on_the_same_k_points": {"sizes_of_spin_moments_μB": {"Co": 2.07, "Pd": 0.26, "Pt": 0.31}, "net_spin_moment_μB_per_formula_unit": 8.61}, "list_of_orders": [{"order": "parallel spins", "energy_meV_per_magnetic_atom": 0}, {"order": "spins opposed in none of the Co1–Co2 pairs at 2.45 Å, none of the Co1–Co1 pairs at 3.77 Å and all of the Co2–Co2 pairs at 6.20 Å", "energy_meV_per_magnetic_atom": 10.4}, {"order": "spins opposed in none of the Co1–Co2 pairs at 2.45 Å, all of the Co1–Co1 pairs at 3.77 Å and none of the Co2–Co2 pairs at 6.20 Å", "energy_meV_per_magnetic_atom": 17.1}, {"order": "spins opposed in all of the Co1–Co2 pairs at 2.45 Å, none of the Co1–Co1 pairs at 3.77 Å and none of the Co2–Co2 pairs at 6.20 Å", "energy_meV_per_magnetic_atom": 316}]}, "structure": {"cell": {"a": 2.647, "b": 25.938, "c": 2.644}, "sites": [["Co", "4i", 0, 0.0725, 0], ["Co", "4j", 0, 0.3664, 0.5], ["Pd", "4i", 0, 0.204, 0], ["Pt", "2c", 0.5, 0, 0.5]], "relaxed_in": "r²SCAN", "starting_structure": "a calculated one from the Alexandria database"}, "ground_state": {"method": "r²SCAN", "program": "dft", "energy_above_hull_meV_per_atom": 102}, "notes_on_the_results": {"notes": ["By their coarse meshes of k-points, the list's energies can be several meV off.", "The polarisation is averaged over about 0.1 eV, and is negative since it favours the minority spin.", "This is the lowest state found from 26 collinear starts. The list's distances and energies, per Co, are from rougher runs with fewer k-points, on the structure relaxed from parallel spins. With the two compared states relaxed and with the full k-points, the best other state lies 9.1 meV per Co higher. The list leaves out further states, from +27 up."]}}